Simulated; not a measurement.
{"formula": "GdY3V4O16", "space_group": "C222", "property": "refractive index and optical absorption", "method": {"name": "r²SCAN by independent particles, moved to HSE06's gap, without excitons, local fields, phonons or spin–orbit coupling", "program": "dft", "known_error": "We have no test on magnets, and in our tests on 54 other crystals with direct gaps over 1.2 eV, it missed the refractive index measured below the gap by 3% on average."}, "notes": ["In a magnet one shift for all transitions is crude, and those within an ion's own shell, which colour many such crystals, are missing. r²SCAN misplaces the f levels of Gd, so the transitions from or to them are unreliable.", "The onsets share the error of HSE06's gap. In our tests on 35 oxides of early transition metals to which it gave over 4 eV, HSE06's gap was always wider than the measured one, mostly an edge of absorption, by 1.0 eV on average.", "The remaining notes are on the crystal's structure and ground state.", "In a wide-gap oxide of Ti, V, Nb, Ta, Mo or W, the gap in r²SCAN is typically 0 to 15% below the measured edge of absorption, by our tests.", "r²SCAN can choose the wrong magnetic order, or give one to a crystal that really has none."], "caution": "The crystal's structure or ground state is in some doubt; see the notes after the results.", "structure": {"cell": {"a": 6.298, "b": 10.111, "c": 10.114}, "sites": [["Gd", "2a", 0, 0, 0], ["Y", "2c", 0.5, 0, 0.5], ["Y", "4k", 0.25, 0.25, 0.2511], ["V", "2b", 0, 0.5, 0], ["V", "2d", 0, 0, 0.5], ["V", "4k", 0.25, 0.25, 0.7475], ["O", "8l", 0.0759, 0.1591, 0.8394], ["O", "8l", 0.0763, 0.3421, 0.6564], ["O", "8l", 0.1717, 0.4076, 0.0923], ["O", "8l", 0.1733, 0.0918, 0.4081]], "relaxed_in": "r²SCAN", "starting_structure": "a calculated one from the Materials Project"}, "values": {"refractive_index_at_long_wavelengths": 2.03, "electronic_permittivity": 4.12, "refractive_index_at_589_nm": 2.08, "refractive_index_at_589_nm_by_polarisation": {"along a": 2.2, "along b": 2.02, "along c": 2.02}, "birefringence_at_long_wavelengths": 0.166, "birefringence_at_589_nm": 0.18, "abbe_number": 28, "onset_of_direct_absorption_at_1_per_μm_eV": 4.83, "onset_above_band_gap_eV": 0.35, "onset_of_direct_absorption_at_10_per_μm_eV": 5.23, "direct_absorption_at_589_nm_per_μm": 0, "efficiency_of_an_ideal_solar_cell_0.5_μm_thick_by_direct_absorption_percent": 0.0}, "ground_state": {"method": "r²SCAN", "program": "dft", "energy_above_hull_meV_per_atom": 1, "magnetic_order": "ferromagnetic", "kind_of_order_is_decided_in_this_method": false}, "notes_on_the_results": {"notes": ["Every transition is moved up by 1.15 eV, which makes the least direct gap 4.48 eV, as in HSE06. That is also its band gap. The calculated cell is nearly 2 copies of a smaller one, whose bands it folds together, so the least direct gap here may be an indirect gap of that smaller cell.", "The transition across r²SCAN's least direct gap, at Γ in this cell's folded zone, is forbidden or nearly so: its Kane energy 2|p|²/m is under 0.01 eV. The first transition at that point whose mean Kane energy is 1 eV or more lies 0.42 eV higher.", "Direct absorption that is under 1 per μm, but can still matter in a thick piece, begins at the least direct gap of 4.48 eV.", "Some polarisation reaches 1 per μm at 4.80 eV, and at 4.88 eV all of them do, a spread of 0.08 eV. By axis, it is first reached at 4.88 eV along a, 4.81 eV along b and 4.80 eV along c.", "Up to 11 eV, the mean ε₂, smoothed by 0.1 eV, has peaks of 5.9 at 5.6 eV, 4.1 at 6.3 eV, 6.2 at 8.2 eV and 5.1 at 10.3 eV.", "The remaining notes are on the crystal's structure and ground state.", "The magnetic order is undecided, since the lowest states are too close to rank with confidence."]}, "run_times": {"this_property": ["HSE06 single point with band energies (24 atoms, 18 k-points, bands at 4 k-points, spin-polarised): 38 s on 16 vCPUs (AMD EPYC).", "r²SCAN single point with independent-particle optics (24 atoms, 128 k-points, 32-point k-mesh for the optics, 220 bands, k·p interpolation between the k-points, spin-polarised): 2.7 min on 16 vCPUs (Intel Xeon).", "r²SCAN single point with independent-particle optics (24 atoms, 128 k-points, 1 k-point for the optics, 85 empty bands, spin-polarised): 2.5 min on 16 vCPUs (Intel Xeon).", "Together these used 93 vCPU-minutes."]}}